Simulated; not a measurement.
{"formula": "Cu2ZnSiSe4", "space_group": "I-42m", "property": "Raman spectrum", "method": {"name": "harmonic modes at Γ, from force constants, Born charges and Raman tensors by perturbation theory in r²SCAN, with Placzek's formula for a powder's areas at 532 nm and 300 K, off resonance", "program": "The DFT code, with our own scripts for the modes, their symmetries and their areas", "known_error": "In our tests on 40 insulators, half of 110 measured Raman lines were met within 1.4%, and nine in ten within 7%; the line of largest area was the one that is measured strongest in 8 of 10 crystals (whose spectra we took from memory), and no efficiency was set against a measured one."}, "notes": ["Strongest means of largest area. Widths aren't calculated, and a narrow line may stand taller.", "Only a few kinds of bond are examined in naming a mode's motion, so it may also stretch others.", "The remaining notes are on the crystal's structure and ground state.", "r²SCAN puts Cu's and Ag's filled d levels too high, so such a compound's gap is typically 0.6 to 1.1 eV too narrow, and can close."], "caution": "Some of these results are doubtful; see the notes after them.", "structure": {"cell": {"a": 5.521, "c": 11.083}, "sites": [["Cu", "4d", 0, 0.5, 0.25], ["Zn", "2a", 0, 0, 0], ["Si", "2b", 0, 0, 0.5], ["Se", "8i", 0.2367, 0.2367, 0.3748]], "relaxed_in": "r²SCAN", "starting_structure": "a calculated one from the Materials Project"}, "values": {"lines_allowed_by_symmetry": 14, "strongest_line_cm-1": 211, "strongest_line_percent_of_area": 62, "strongest_line_efficiency_1e-9_per_cm_per_sr": 9600, "total_efficiency_1e-9_per_cm_per_sr": 16000, "lines": [{"frequency_cm-1": 64, "symmetry": "E", "area_percent_of_strongest": "<1", "kinetic_energy_and_motion": "Se 39%, Cu 31%, Zn 29%"}, {"frequency_cm-1": 74, "symmetry": "B1", "area_percent_of_strongest": 4, "kinetic_energy_and_motion": "Cu 73%, Se 27%"}, {"frequency_cm-1": 101, "symmetry": "E", "area_percent_of_strongest": 3, "kinetic_energy_and_motion": "Cu 59%, Se 34%"}, {"frequency_cm-1": 102, "symmetry": "B2", "area_percent_of_strongest": "<1", "kinetic_energy_and_motion": "Zn 53%, Se 35%"}, {"frequency_cm-1": 159, "symmetry": "B2", "area_percent_of_strongest": "<1", "kinetic_energy_and_motion": "Cu 73%, Se 25%; stretches Cu–Se"}, {"frequency_cm-1": 165, "symmetry": "E", "area_percent_of_strongest": 2, "kinetic_energy_and_motion": "Cu 38%, Zn 32%, Se 28%; stretches Cu–Se"}, {"frequency_cm-1": 186, "symmetry": "A1", "area_percent_of_strongest": "<1", "kinetic_energy_and_motion": "Se 100%"}, {"frequency_cm-1": 197, "symmetry": "E", "area_percent_of_strongest": 38, "kinetic_energy_and_motion": "Se 63%, Cu 37%; stretches Cu–Se"}, {"frequency_cm-1": 199, "symmetry": "E", "area_percent_of_strongest": 8, "kinetic_energy_and_motion": "Se 62%, Zn 26%"}, {"frequency_cm-1": 211, "symmetry": "A1", "area_percent_of_strongest": 100, "kinetic_energy_and_motion": "Se 100%"}, {"frequency_cm-1": 217, "symmetry": "B2", "area_percent_of_strongest": "<1", "kinetic_energy_and_motion": "Se 67%, Zn 33%"}, {"frequency_cm-1": 221, "symmetry": "B1", "area_percent_of_strongest": 3, "kinetic_energy_and_motion": "Se 73%, Cu 27%; stretches Cu–Se"}, {"frequency_cm-1": 375, "symmetry": "E", "area_percent_of_strongest": "<1", "kinetic_energy_and_motion": "Si 84%, Se 16%; stretches Si–Se"}, {"frequency_cm-1": 403, "symmetry": "B2", "area_percent_of_strongest": "<1", "kinetic_energy_and_motion": "Si 83%; stretches Si–Se"}], "optical_modes_by_where_symmetry_allows_them": {"Raman": "2A1 + 2B1", "Raman and infrared": "4B2 + 6E", "neither Raman nor infrared": "A2"}, "mean_electronic_permittivity": 8.41}, "ground_state": {"method": "r²SCAN", "program": "dft", "energy_above_hull_meV_per_atom": 6, "magnetic_order": "none"}, "notes_on_the_results": {"notes": ["In the vibration at 211 cm⁻¹, with the largest move of an atom taken as 0.1 Å, the first-order changes of length include +0.10 Å for Si–Se (2.31 Å long) and −0.05 Å for Cu–Se (2.39 Å long).", "With a least direct gap of only 0.80 eV in r²SCAN, the Raman strengths are rough, and in our test a gap of 1.2 eV gave ZnO the wrong strongest line. They grow fast as a gap narrows, so any error in the gap shows in them, and a laser of 2.33 eV that is near the real gap, or above it, gives other strengths, by resonance.", "Polar modes are given at their transverse frequencies, with only the Raman area that is scattered within about 15 cm⁻¹ of those. Their longitudinal and oblique waves scatter at other frequencies, up to 417 cm⁻¹, and are left out of the lines, the total and the shares.", "A separate calculation of its harmonic spectrum, by frozen waves, found no imaginary mode at its own wavevectors.", "The remaining notes are on the crystal's structure and ground state.", "Another structure of this formula, one from the Materials Project in space group I-4, lies 6 meV per atom below the crystal."]}, "run_times": {"this_property": ["r²SCAN DFPT Γ-point phonons, permittivity and Born charges with their ground state (8 atoms, 245 k-points, 980-point k-mesh for the density and further k-points of its own for the field's response): 69 s on 16 vCPUs (AMD EPYC).", "r²SCAN DFPT Raman tensors and χ⁽²⁾ with their ground state (8 atoms, 4×4×4 k-mesh, 11×11×11 k-mesh for the density and further k-points of its own for the field's response): 8.5 min on 16 vCPUs (AMD EPYC).", "Together these used 2.6 vCPU-hours."]}}